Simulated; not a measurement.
{"formula": "AgHg2GaS4", "space_group": "I-42m", "property": "point defect", "of": {"defect": "Li on Hg's site"}, "method": {"name": "HSE06 supercell at one k-point, with the atoms held where r²SCAN left them after a search in PBEsol, and corrected for its size", "program": "VASP 6.6.1, with our DFT code for the band gap and the permittivities, and pydefect 0.10.1 for the correction", "known_error": "Only two deep acceptors' levels were checked, which were 0.06 and 0.13 eV deeper than measured; it binds localised holes less deeply than our study in r²SCAN, by up to 2 eV in the widest gaps."}, "notes": ["Charges from +1 to −1 were calculated, in a supercell of 48 atoms whose images lie 10.8 Å apart. There, at one mean-value k-point, away from Γ, VASP relaxed nine defect structures with PBEsol, and then, with r²SCAN, the best at each charge that the defect held. A relaxation stops, often at its first step in the second functional, once it is predicted to gain under 4 meV more in the first or 8 meV in the second, and that gain is counted. One that runs out of steps may have up to 50 meV left. The size correction (after Kumagai and Oba) uses a static permittivity of 13.5 to 19.1 by axis, from our DFT code's perturbation theory with r²SCAN. That functional gives this crystal a direct gap of only 0.53 eV, so the permittivity is a rough one, from a coarse k-mesh that avoids the points of high symmetry.", "VASP then ran HSE06 on three of the defect's structures and on the perfect cell, with the atoms held. Those are the states that were stable in r²SCAN or might become so, and the hybrid hasn't tested any other charge. The valence-band top is the perfect cell's highest level, moved by r²SCAN's step from its k-point to the true top, and the gap of 1.2 eV is HSE06's by our DFT code. These values leave out spin–orbit coupling, which hardly changes the ground state's gap.", "This Li has no valence electron left to give once the defect's charge is −1, so at +1 the further holes are on the host's atoms. Only the nearest neighbours are listed, so longer bonds may be left out.", "The remaining notes are on the crystal's structure and ground state.", "r²SCAN puts Cu's and Ag's filled d levels too high, so such a compound's gap is typically 0.6 to 1.1 eV too narrow, and can close."], "structure": {"cell": {"a": 5.841, "c": 11.124}, "sites": [["Ag", "2a", 0, 0, 0], ["Hg", "4d", 0, 0.5, 0.25], ["Ga", "2b", 0, 0, 0.5], ["S", "8i", 0.2304, 0.2304, 0.3856]], "relaxed_in": "r²SCAN", "starting_structure": "a calculated one, made by putting other elements into a structure from the Materials Project or the Crystallography Open Database and relaxing it with the learned potential PET-OMat"}, "values": {"host_band_gap_eV": 1.19, "stable_charges": [1, -1], "transition_levels": [{"charges": "+1/-1", "above_valence_band_eV": 0.21, "below_conduction_band_eV": 0.98}]}, "ground_state": {"method": "r²SCAN", "program": "our DFT code", "energy_above_hull_meV_per_atom": 18, "magnetic_order": "none"}, "notes_on_the_results": {"notes": ["As the Fermi level rises through the gap, the defect's charge goes from +1 to −1. (+1/−1) lies 0.21 eV above the valence-band top and 0.98 eV below the conduction-band bottom. It takes more than one electron at once (negative U), and there the charge 0 lies 0.18 eV higher.", "Counting from the valence-band top, the study from r²SCAN's energies, in the same gap, has (+1/0) at 0.04 eV; (0/−1) at 0.16 eV. That study's energy at a charge of 0 isn't plain r²SCAN's, whose self-interaction tends to spread a carrier. The trapped hole's energy is taken from its orbital, as calculated in the same structure without that carrier.", "At a charge of −1, it has 4 S at 2.45 Å, where Hg had 4 S at 2.56 Å. At a charge of +1, it has 4 S at 2.34 to 2.46 Å, where Hg had 4 S at 2.56 Å, and lies 0.5 Å off the site, and 2 S atoms have moved 1.0 to 1.1 Å off their sites, and two S have formed a bond of 2.12 Å."]}, "run_times": {"this_property": ["Our DFT code, HSE06 single point with band energies (8 atoms, 75 k-points, bands at 1 k-point): 32 s on 16 vCPUs (AMD EPYC).", "Our DFT code, r²SCAN single point with band energies (8 atoms, 5×5×5 k-mesh, bands at 4 k-points): 8 s on 4 vCPUs (AMD EPYC).", "Our DFT code, r²SCAN DFPT permittivity and Born charges with their ground state (8 atoms, 75 k-points): 8.0 min on 4 vCPUs (AMD EPYC).", "Our DFT code, r²SCAN DFPT Γ-point phonons with their ground state (8 atoms, 75 k-points): 7.8 min on 16 vCPUs (AMD EPYC).", "pydefect, finite-size charge corrections, 13 runs: 2 to 4 s each on 4 vCPUs, summing to 28 s.", "Its runs, timed or not, include those on the perfect crystal, and the semilocal search for the defect's structures."]}}